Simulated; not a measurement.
{"formula": "TiRhZn2", "space_group": "Pmmn", "property": "optical response and colour of a metal", "method": {"name": "r²SCAN", "program": "dft", "known_error": "In our tests on 21 metals, its reflectance near 633 nm missed the measured one by 4 percentage points in the median, but by 19 to 28 in copper, TiN and AuAl₂, and in an earlier test by 38 in VN."}, "notes": ["The spectrum is that of independent particles, without local fields or spin–orbit coupling. The free electrons' damping isn't calculated, but taken as 0.1 eV. The transitions between bands are smeared by 0.1 eV, and their lifetimes, which would smooth peaks and dips, are left out.", "A reflectance is a flat surface's at normal incidence, and the colour is that of its mirror reflection in daylight. They and ε are means over polarisations. The film is free-standing and has that mean ε, and the sunlight is AM1.5G. The sphere is far smaller than the wavelength, and a value for a range is a mean over photon energy.", "The lowest plasmon is taken as the first energy at which ε₁ rises through zero with an ε₂ under 2, or under 5 if that zero is sharp. The strongest peak of energy loss can lie far higher. Over 8 eV ε₁ often grazes zero, so the plasmon can be many eV wide, and another zero could have counted. Its energy hasn't been tested against measurement."], "structure": {"origin_choice": 2, "cell": {"a": 4.377, "b": 5.52, "c": 4.679}, "sites": [["Ti", "2a", 0.25, 0.25, 0.1311], ["Rh", "2b", 0.25, 0.75, 0.1635], ["Zn", "4e", 0.25, 0.5074, 0.652]], "relaxed_in": "r²SCAN", "starting_structure": "a calculated one from the Alexandria database"}, "values": {"unscreened_plasma_energy_of_free_electrons_eV": 3.77, "least_unscreened_plasma_energy_over_polarisations_eV": 3.21, "polarisation_of_plasmon_and_onset": "along b", "lowest_plasmon_eV": 14.45, "interband_onset_eV": null, "reflectance_percent": {"450 nm": 52, "550 nm": 53, "633 nm": 56, "650 nm": 58}, "permittivity_at_633_nm": {"ε1": -0.46, "ε2": 20}, "interband_ε2": {"0.5 eV": 17, "0.75 eV": 18, "1 eV": 32, "1.25 eV": 37, "1.5 eV": 37, "2 eV": 20, "3 eV": 15, "5 eV": 8.3}, "plasmonic_quality_−ε1/ε2_at_633_nm": 0.02, "colour_CIELAB": {"L*": 78, "a*": 1, "b*": 2, "C*": 2}, "sunlight_absorbed_by_an_opaque_piece_percent": 44, "daylight_through_a_10_nm_film_percent": 22, "width_of_hyperbolic_range_eV": 0.0, "absorption_of_a_small_sphere_in_water_um2_per_um3": {"400 to 700 nm": 14, "700 to 1350 nm": 3.5}, "mean_interband_ε2_from_800_to_2500_nm": 29}, "ground_state": {"method": "r²SCAN", "program": "dft", "energy_above_hull_meV_per_atom": 32, "magnetic_order": "none"}, "notes_on_the_results": {"notes": ["The free electrons' plasma energy is 3.77 eV (3.9 along a, 4.1 along b and 3.2 along c). The plasmon is given for light polarised along b, where the crystal conducts best. That polarisation's ε₁ first rises through zero at 0.72 eV, but with an ε₂ of 27 that is too damped to count as a plasmon. The lowest zero that is sharp, or has little loss, is the plasmon at 14.45 eV.", "Up to 8 eV, the mean ε₂ of the transitions between bands has a local peak of 37 at 1.2 eV. For light polarised along b, the ε₂ of the transitions between bands is already over 1 at 0.3 eV, the lowest energy that is looked at, so no onset is given. A clear window, in which it stays under 1 just above the plasmon, is looked for only where the plasmon lies under 5 eV.", "At 633 nm, by axis, ε is 7.8 + 23i along a, −4.1 + 19i along b and −5.1 + 19i along c. Depending on the polarisation, it reflects 52% along a, 57% along b and 59% along c, a contrast of 7 points.", "The absorption of a small sphere of it in water has no strong, clear peak between 0.5 and 5 eV, but rises to 63 μm² per μm³ by 5 eV. The sphere's plasmon needs ε₁ near −3.5 and a small ε₂.", "From 3.22 eV to 4.46 eV, ε₁ is negative for one polarisation and positive for another, and that is the widest of several such stretches. But to count as hyperbolic it has to be larger in size than ε₂ in both, and no such range is 0.05 eV wide. Within that stretch it comes nearest at 3.75 eV, where ε is −2.7 + 15i along a, 2.3 + 12i along b and −3.2 + 17i along c."]}, "run_times": {"this_property": ["r²SCAN single point with independent-particle optics (8 atoms, 500 k-points, 110 bands, k·p interpolation between the k-points): 1.7 min on 4 vCPUs (AMD EPYC)."]}}